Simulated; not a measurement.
{"formula": "NbPdP2", "space_group": "Pnma", "property": "optical response and colour of a metal", "method": {"name": "r²SCAN", "program": "dft", "known_error": "In our tests on 21 metals, its reflectance near 633 nm missed the measured one by 4 percentage points in the median, but by 19 to 28 in copper, TiN and AuAl₂, and in an earlier test by 38 in VN."}, "notes": ["The spectrum is that of independent particles, without local fields or spin–orbit coupling. The free electrons' damping isn't calculated, but taken as 0.1 eV. The transitions between bands are smeared by 0.1 eV, and their lifetimes, which would smooth peaks and dips, are left out.", "A reflectance is a flat surface's at normal incidence, and the colour is that of its mirror reflection in daylight. They and ε are means over polarisations. The film is free-standing and has that mean ε, and the sunlight is AM1.5G. The sphere is far smaller than the wavelength, and a value for a range is a mean over photon energy.", "The lowest plasmon is taken as the first energy at which ε₁ rises through zero with an ε₂ under 2, or under 5 if that zero is sharp. The strongest peak of energy loss can lie far higher. Over 8 eV ε₁ often grazes zero, so the plasmon can be many eV wide, and another zero could have counted. Its energy hasn't been tested against measurement."], "values": {"unscreened_plasma_energy_of_free_electrons_eV": 3.19, "least_unscreened_plasma_energy_over_polarisations_eV": 2.55, "polarisation_of_plasmon_and_onset": "along a", "lowest_plasmon_eV": 20.41, "interband_onset_eV": null, "reflectance_percent": {"450 nm": 47, "550 nm": 48, "633 nm": 51, "650 nm": 52}, "permittivity_at_633_nm": {"ε1": 3.1, "ε2": 20}, "interband_ε2": {"0.5 eV": 42, "0.75 eV": 32, "1 eV": 33, "1.25 eV": 32, "1.5 eV": 29, "2 eV": 19, "3 eV": 16, "5 eV": 13}, "colour_CIELAB": {"L*": 75, "a*": 2, "b*": 1, "C*": 2}, "sunlight_absorbed_by_an_opaque_piece_percent": 47, "daylight_through_a_10_nm_film_percent": 25, "width_of_hyperbolic_range_eV": 0.0, "absorption_of_a_small_sphere_in_water_um2_per_um3": {"400 to 700 nm": 12, "700 to 1350 nm": 4.3}, "mean_interband_ε2_from_800_to_2500_nm": 32}, "structure": {"cell": {"a": 5.638, "b": 3.386, "c": 12.581}, "sites": [["Nb", "4c", 0.0248, 0.25, 0.1689], ["Pd", "4c", 0.0315, 0.25, 0.4094], ["P", "4c", 0.147, 0.25, 0.7016], ["P", "4c", 0.1643, 0.25, 0.9646]], "relaxed_in": "r²SCAN", "starting_structure": "a calculated one from the Alexandria database"}, "ground_state": {"method": "r²SCAN", "program": "dft", "energy_above_hull_meV_per_atom": 27, "magnetic_order": "none"}, "notes_on_the_results": {"notes": ["The free electrons' plasma energy is 3.19 eV (3.5 along a, 3.4 along b and 2.6 along c). The plasmon is given for light polarised along a, where the crystal conducts best. That polarisation's ε₁ first rises through zero at 0.69 eV, but with an ε₂ of 26 that is too damped to count as a plasmon. The lowest zero that is sharp, or has little loss, is the plasmon at 20.41 eV.", "For light polarised along a, the ε₂ of the transitions between bands is already over 1 at 0.3 eV, the lowest energy that is looked at, so no onset is given. A clear window, in which it stays under 1 just above the plasmon, is looked for only where the plasmon lies under 5 eV.", "At 633 nm, by axis, ε is 4.1 + 18i along a, −1.3 + 24i along b and 6.5 + 18i along c. Depending on the polarisation, it reflects 48% along a, 58% along b and 47% along c, a contrast of 11 points.", "The absorption of a small sphere of it in water has no strong, clear peak between 0.5 and 5 eV, but rises to 37 μm² per μm³ by 5 eV. The sphere's plasmon needs ε₁ near −3.5 and a small ε₂.", "From 4.41 eV to 5.95 eV, ε₁ is negative for one polarisation and positive for another, and that is the widest of several such stretches. But to count as hyperbolic it has to be larger in size than ε₂ in both, and no such range is 0.05 eV wide. Within that stretch it comes nearest at 4.98 eV, where ε is 0.81 + 13i along a, −1.6 + 13i along b and 1.7 + 14i along c."]}, "run_times": {"this_property": ["r²SCAN single point with independent-particle optics (16 atoms, 264 k-points, 132-point k-mesh for the optics, 198 bands, k·p interpolation between the k-points): 4.8 min on 4 vCPUs (Intel Xeon)."]}}